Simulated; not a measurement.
{"formula": "K2CuCdF6", "space_group": "P4/mmm", "property": "effective masses", "method": {"name": "r²SCAN without spin–orbit coupling or phonons, as the bare bands' conductivity masses, averaged over each edge's carriers at 300 K", "program": "The DFT code and BoltzTraP2 26.3.1"}, "notes": ["A carrier's mass is the harmonic mean over directions.", "The distance to the next band is the least at one k-point, among the states within 0.1 eV of the edge.", "The moments are held in their order, which a real crystal may have lost at 300 K. Another order, even of nearly the same energy, can halve or double a heavy mass.", "The remaining notes are on the crystal's structure and ground state.", "r²SCAN can choose the wrong magnetic order, or give one to a crystal that really has none."], "caution": "Some of these results are doubtful; see the notes after them.", "values": {"electron_mass_mₑ": 20, "electron_masses_by_direction_mₑ": {"in the ab plane": 18, "along c": 27}, "electron_density_of_states_mass_mₑ": 20, "effective_density_of_conduction_states_at_300_K_per_cm3": 2.3e+21, "distance_to_the_next_conduction_band_of_its_spin_eV": 1.83, "hole_mass_mₑ": 2.2, "hole_masses_by_direction_mₑ": {"in the ab plane": 6.3, "along c": 0.95}, "hole_density_of_states_mass_mₑ": 2.9, "effective_density_of_valence_states_at_300_K_per_cm3": 1.2e+20, "distance_to_the_next_valence_band_of_its_spin_eV": 1.42}, "structure": {"cell": {"a": 5.825, "c": 4.385}, "sites": [["K", "2e", 0, 0.5, 0.5], ["Cu", "1a", 0, 0, 0], ["Cd", "1c", 0.5, 0.5, 0], ["F", "1b", 0, 0, 0.5], ["F", "1d", 0.5, 0.5, 0.5], ["F", "4j", 0.2348, 0.2348, 0]], "relaxed_in": "r²SCAN", "starting_structure": "a calculated one, made by putting other elements into a structure from the Materials Project or the Crystallography Open Database and relaxing it with the learned potential PET-OMat"}, "ground_state": {"method": "r²SCAN", "program": "dft", "energy_above_hull_meV_per_atom": 38, "magnetic_order": "antiferromagnetic"}, "notes_on_the_results": {"notes": ["The gap of these bands, 0.63 eV, is well under HSE06's, 3.76, but HSE06 can overstate the gaps of such compounds, so either may be the nearer.", "The magnetic cell is twice as large as the crystal's primitive cell. That folds the bands, so the next band can be the same one, brought from another wavevector.", "The remaining notes are on the crystal's structure and ground state.", "Without a U, the gap in r²SCAN of a compound with moments on an open d shell can be several times too narrow."], "on_the_method": {"known_error": "We have no test on magnets or on bands as narrow as its electrons', whose masses depend strongly on the functional, and whose real carriers often hop as small polarons."}}, "run_times": {"this_property": ["r²SCAN single point with band energies, 5 runs (20 atoms, 288 k-points, spin-polarised): from 26 s (bands at 27 k-points) to 2.5 min (bands at 320 k-points) on 16 vCPUs (Intel Xeon), summing to 6.9 min.", "BoltzTraP2, band interpolation and Boltzmann transport (20 atoms, 4 bands, 372 irreducible k-points): 3 s on 4 vCPUs (AMD EPYC).", "Together these used 1.8 vCPU-hours."]}}